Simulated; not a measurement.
{"formula": "C15H18O7", "space_group": "P2_1", "property": "spin–orbit splittings at the band edges", "method": {"name": "r²SCAN with spin–orbit coupling", "program": "dft", "known_error": "In our tests on 11 semiconductors with no atom heavier than tellurium, r²SCAN's split-off energies were typically 5% under the measured ones (in Carrier and Wei, arXiv:cond-mat/0403409), while its gaps are usually too narrow, and its spin splittings have had only one test against measurement (Sakano et al., arXiv:1205.3005)."}, "notes": ["The bands, and so the gap, were made self-consistent with spin–orbit coupling, with no atom moved.", "Coordinates of k are in the reciprocal axes of the conventional cell.", "The remaining notes are on the crystal's structure and ground state.", "In a crystal of molecules, the gap in r²SCAN+rVV10 was typically 35 to 45% narrower than by G₀W₀ in our tests."], "structure": {"cell": {"a": 9.707, "b": 7.444, "c": 10.31, "beta": 107.59}, "sites": [["C", "2a", 0.0032, 0, 0.1703], ["C", "2a", 0.0358, 0.6533, 0.3441], ["C", "2a", 0.0793, 0.1446, 0.1582], ["C", "2a", 0.0817, 0.8293, 0.1598], ["C", "2a", 0.1443, 0.1848, 0.5473], ["C", "2a", 0.1529, 0.7493, 0.3037], ["C", "2a", 0.1944, 0.8924, 0.0924], ["C", "2a", 0.2191, 0.0928, 0.132], ["C", "2a", 0.2769, 0.6241, 0.3023], ["C", "2a", 0.2977, 0.7316, 0.7325], ["C", "2a", 0.3253, 0.7717, 0.1191], ["C", "2a", 0.3503, 0.1408, 0.2464], ["C", "2a", 0.3637, 0.2871, 0.0572], ["C", "2a", 0.4259, 0.8401, 0.7207], ["C", "2a", 0.4344, 0.2532, 0.203], ["H", "2a", 0.0116, 0.7262, 0.0986], ["H", "2a", 0.0533, 0.2829, 0.1738], ["H", "2a", 0.0985, 0.5016, 0.8065], ["H", "2a", 0.1198, 0.0513, 0.5035], ["H", "2a", 0.1414, 0.8949, -0.0176], ["H", "2a", 0.1665, 0.2787, 0.4754], ["H", "2a", 0.1979, 0.8569, 0.3762], ["H", "2a", 0.1967, 0.8002, 0.6809], ["H", "2a", 0.2352, 0.178, 0.6405], ["H", "2a", 0.2363, 0.5095, 0.2342], ["H", "2a", 0.2987, 0.5978, 0.689], ["H", "2a", 0.3055, 0.7147, 0.8396], ["H", "2a", 0.2955, 0.6502, 0.0566], ["H", "2a", 0.3677, 0.0911, 0.3488], ["H", "2a", 0.3779, 0.6606, 0.4922], ["H", "2a", 0.4141, 0.8365, 0.0931], ["H", "2a", 0.4236, 0.9746, 0.7636], ["H", "2a", 0.4987, 0.9251, 0.5722], ["O", "2a", 0.0086, 0.0048, 0.6957], ["O", "2a", 0.0195, 0.2567, 0.5782], ["O", "2a", 0.2388, 0.1916, 0.0172], ["O", "2a", 0.3474, 0.5553, 0.4311], ["O", "2a", 0.3805, 0.7204, 0.2587], ["O", "2a", 0.4002, 0.385, 0.9798], ["O", "2a", 0.4148, 0.856, 0.5795]], "relaxed_in": "r²SCAN+rVV10", "starting_structure": "a measured one from the Crystallography Open Database"}, "values": {"r²SCAN_gap_without_the_coupling_eV": 4.0, "r²SCAN_gap_with_the_coupling_eV": 4.0, "valence_top_at": "near k = (0.5, 0.42, 0)", "conduction_bottom_at": "Γ", "valence_spin_splitting_meV": 0, "conduction_spin_splitting_meV": 0, "conduction_spin_splitting_coefficient_α_eV_Å": "under 0.05"}, "ground_state": {"method": "r²SCAN+rVV10", "program": "dft", "energy_above_hull_meV_per_atom": 223, "magnetic_order": "none"}, "notes_on_the_results": {"notes": ["Without the coupling, neither edge is a threefold level that lies clear of the other bands, so no split-off energy is given.", "Spins at the valence edge: the band's two branches lie within 1 meV of each other. The edge lies 0.070 Å⁻¹ from the zone-boundary point k = (0.5, 0.5, 0), where time reversal makes them meet, and 2.0 meV higher than the band there. That is more than the splitting, so the edge has been moved by something else, and no linear coefficient describes it.", "Spins at the conduction edge: the band's two branches lie within 1 meV of each other. Near Γ they have no splitting that is linear in k, or one with a coefficient under 0.05 eV Å.", "The remaining notes are on the crystal's structure and ground state.", "Its volume ends 5% smaller than in the measured structure from which it began. The calculation leaves out thermal and zero-point expansion."]}, "run_times": {"this_property": ["r²SCAN single point, 2 runs (80 atoms): 23 s (18 k-points) and 72 s (60 k-points) on 16 vCPUs (Intel Xeon).", "r²SCAN single point with band energies, 2 runs (80 atoms, 18 k-points): 42 s (bands at 51 k-points) and 63 s (bands at 29 k-points) on 16 vCPUs.", "r²SCAN+SOC single point with band energies (80 atoms, 18 k-points, with a search for the band edges over many further k-points): 5.2 min on 16 vCPUs (Intel Xeon).", "Together these used 2.3 vCPU-hours."]}}